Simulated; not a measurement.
{"material": "amorphous SiO₂/largely crystalline HfO₂ with an oxide layer of 75% Ga and 25% Al", "family": "dipole layers between amorphous silica and largely crystalline hafnia", "design": {"dopant": "Al", "codopant": "Ga", "share": 75}, "added_cations_1e14_per_cm2": {"Al": 1.81, "Ga": 5.44}, "method": "Learned potentials made this structure. NEP89 quenched the two films, and PET-MAD relaxed them, and then, with every mass set to 25 u, melted the middle of the stack at 5000 K, held it at 3200 K for 4.5 ps, cooled it to 1400 K in 9 ps and then to 100 K, and relaxed it. r²SCAN at 500 eV (PAW, Γ point, dipole correction) then relaxed it for up to 12 steps, towards 0.12 eV/Å. Atoms tagged 0 stayed where the potentials put them, and those tagged 2 moved as one body. The undoped stacks' and crystalline oxides' values were calculated beforehand in the DFT code, with the same PAW files. A threshold shift is the vacuum step of a blank, which is the same stack with a layer of HfO₂, less this stack's.", "check_against_measurements": "This method missed its check: for six elements, differences between mean shifts were 0.32 V off, where 0.25 was allowed and predicting no change gives 0.44. That supports a large change's direction, and not its size. The other quantities are unchecked. Measured with Al alone, in other stacks: +40 mV for each 10¹⁴/cm² (Suarez-Segovia et al., IEEE Electron Device Letters), and +0.12 V for 0.56 nm of its oxide (Zheng et al., IEEE Transactions on Electron Devices, 2022). No measured shift was compared for Ga.", "limits": "There is no silicon channel, gate metal or fixed charge, and the layer was put at the interface by hand. The potentials have no explicit long-range electrostatics. PET-MAD's energies favour large dipoles more than r²SCAN's do, so it probably exaggerates differences between layers. The slab's free faces can set its gap. The melt's height is fixed by an assumed volume for each oxide, which the added thickness mostly repeats.", "note": "This is one small glass. Its step scatters from glass to glass by 0.6 to 1.2 V, depending on the layer, so only the mean of many is a prediction. A state's shares are as the DFT code divides it among the atoms, and another division would give other shares.", "zero_of_the_shifts": "The blank only adds HfO₂ to HfO₂, which should shift nothing, yet its vacuum step lies 0.26 ± 0.05 V from that of the stack with no layer, for an unknown cause. So the zero of these shifts is unsure by about that much, and those from the blank were mostly more negative than the measured ones.", "threshold_shift_of_all_cells_V": {"mean": 0.098, "standard_error": 0.073, "cells": 128, "mean_from_the_stack_with_no_layer": 0.363}, "r2SCAN": {"vacuum_step_hafnia_less_silica_eV": -1.378, "slab_gap_eV": 4.006, "highest_filled_state_shares": {"Si": 0.0, "O": 0.95, "Hf": 0.04, "Al": 0.0, "Ga": 0.0}, "lowest_empty_state_shares": {"Si": 0.02, "O": 0.56, "Hf": 0.06, "Al": 0.04, "Ga": 0.32}, "threshold_shift_V": 0.416, "largest_force_left_eV_per_angstrom": 0.049, "dopants": {"Al": {"effective_coordination_number": 3.92, "oxygen_bond_angstrom": 1.781, "share_of_its_oxygens_on_Si": 0.38, "share_of_its_oxygens_on_Hf": 0.38}, "Ga": {"effective_coordination_number": 3.74, "oxygen_bond_angstrom": 1.844, "share_of_its_oxygens_on_Si": 0.11, "share_of_its_oxygens_on_Hf": 0.61}}, "Si_O_Si_bridges": 45, "oxygens_on_one_Si": 6, "O_O_bonds": 0}, "structure_from_the_learned_potentials": {"cell_angstrom": [10.5, 10.5, 28.0], "elements": "Si O Si O O Si Si O Si O O O O Si O Si O O O O Si O Si O O Si Si Si O O O O Si O O Si O O O Si O O O Si O Si O O O O O O O Si Si O O O O O O O Si Si Si O Si O O Si O O Hf Hf Hf Hf Hf O O O Hf Hf O Hf Hf O O O O O O Hf O O O O O O Hf Hf O Hf O O O O O O Hf O O O Hf O Hf O Hf Hf O O O O O Hf O Hf O O O O O Hf Hf O Hf Hf O O O O O O O O Al O Ga O O O Ga O Ga O Ga O Al Ga O Ga O O O O", "tags": "11110010100100000000010111100001010100101010001010110011000111111111001122212222211122112112121211111212111212122212112122121212122112212111212211111111111111111111", "positions_angstrom": [[7.005, 4.752, 8.883], [4.596, 2.298, 11.585], [1.03, 1.085, 12.702], [0.998, 10.484, 13.907], [0.617, 8.298, 5.524], [5.634, 7.336, 8.204], [5.176, 3.724, 11.016], [6.863, 6.361, 8.654], [10.068, 7.756, 10.649], [8.092, 10.269, 7.6], [0.619, 5.64, 5.659], [5.225, 8.003, 9.596], [3.835, 1.949, 5.033], [0.667, 4.243, 6.49], [4.625, 6.351, 7.378], [8.202, 0.136, 6.006], [4.425, 3.103, 7.275], [7.179, 9.641, 5.194], [0.771, 4.534, 8.088], [8.822, 2.155, 8.234], [4.677, 1.736, 8.113], [5.844, 3.755, 9.501], [8.435, 2.931, 6.867], [2.936, 8.838, 8.91], [6.28, 4.142, 12.121], [2.997, 5.952, 11.263], [3.675, 1.119, 10.898], [1.352, 7.004, 6.12], [7.817, 1.752, 5.883], [5.42, 7.312, 5.032], [9.778, 3.491, 6.167], [0.705, 8.67, 9.966], [3.579, 0.453, 5.676], [8.641, 5.111, 12.687], [2.006, 3.444, 6.057], [3.897, 8.651, 10.22], [9.753, 10.49, 5.525], [1.272, 7.04, 7.753], [3.427, 7.553, 11.354], [5.799, 8.831, 5.598], [4.274, 10.086, 10.892], [2.869, 7.014, 5.571], [2.249, 0.934, 11.61], [7.788, 0.97, 8.648], [6.238, 1.427, 8.437], [0.658, 9.84, 6.021], [7.899, 4.911, 10.255], [2.009, 0.063, 5.467], [0.13, 4.519, 10.961], [0.725, 9.852, 7.63], [8.105, 0.601, 10.149], [9.911, 6.543, 9.534], [3.978, 0.544, 7.254], [3.627, 3.347, 5.879], [10.181, 5.373, 12.305], [8.969, 8.849, 11.093], [5.976, 8.555, 7.191], [4.214, 4.76, 5.28], [7.401, 4.099, 7.39], [2.491, 5.322, 12.636], [10.488, 6.947, 11.996], [3.677, 1.712, 9.395], [7.354, 5.291, 11.758], [0.548, 5.322, 9.541], [8.798, 10.45, 11.449], [4.206, 4.99, 10.825], [1.388, 8.585, 8.519], [6.749, 6.781, 12.092], [4.566, 9.791, 5.116], [4.319, 6.324, 5.776], [10.156, 0.765, 11.844], [1.983, 5.926, 9.996], [6.893, 4.295, 21.436], [9.48, 2.541, 22.535], [4.23, 9.544, 22.527], [0.454, 6.339, 15.491], [9.483, 9.541, 22.532], [8.334, 0.795, 22.96], [5.484, 6.042, 20.952], [2.762, 6.044, 21.147], [1.646, 4.294, 21.439], [5.317, 6.031, 18.807], [4.406, 3.057, 17.039], [0.151, 2.428, 18.737], [9.48, 6.04, 22.534], [5.524, 4.297, 22.911], [6.962, 5.948, 17.437], [1.515, 6.018, 17.427], [0.274, 7.796, 22.901], [6.674, 7.772, 19.26], [9.642, 2.194, 17.049], [1.647, 7.795, 21.431], [8.795, 0.154, 15.366], [8.332, 4.294, 22.963], [9.408, 4.29, 18.763], [0.273, 4.29, 22.908], [4.398, 3.707, 14.334], [1.378, 0.772, 19.327], [2.757, 7.827, 17.47], [2.736, 4.27, 17.652], [4.168, 7.754, 18.986], [6.896, 7.789, 21.432], [9.578, 9.239, 17.216], [2.76, 2.546, 21.151], [6.59, 0.791, 19.245], [6.585, 4.294, 19.353], [3.568, 0.754, 15.604], [0.235, 2.536, 20.953], [5.411, 2.52, 18.791], [8.014, 6.04, 21.141], [9.544, 6.328, 16.976], [5.481, 2.552, 20.951], [6.897, 0.794, 21.433], [2.759, 9.545, 21.139], [0.193, 9.599, 18.88], [5.523, 0.796, 22.9], [0.179, 9.474, 15.395], [5.425, 9.524, 18.738], [8.334, 7.787, 22.96], [1.368, 4.269, 19.263], [8.009, 2.546, 21.146], [3.083, 7.798, 22.958], [4.364, 9.056, 16.88], [4.23, 2.546, 22.537], [1.458, 7.879, 19.159], [1.644, 0.794, 21.433], [9.37, 7.695, 19.218], [3.083, 0.793, 22.958], [6.964, 9.49, 17.353], [0.232, 9.545, 20.947], [5.524, 7.795, 22.904], [8.102, 7.757, 17.71], [8.204, 0.871, 17.338], [3.083, 4.298, 22.968], [4.232, 6.045, 22.537], [0.047, 6.01, 18.851], [5.482, 9.54, 20.944], [7.059, 2.646, 17.456], [1.613, 9.805, 17.223], [4.195, 0.756, 18.504], [0.239, 6.04, 20.954], [4.104, 4.348, 19.119], [0.274, 0.789, 22.907], [8.006, 9.542, 21.15], [4.903, 10.017, 15.517], [9.343, 0.689, 19.015], [2.723, 0.832, 17.36], [2.224, 4.756, 15.394], [0.295, 5.07, 13.805], [5.971, 9.136, 14.313], [4.067, 5.325, 15.145], [9.858, 7.838, 14.747], [4.678, 2.279, 15.375], [1.816, 2.46, 17.434], [5.826, 7.518, 13.42], [7.668, 0.092, 12.567], [1.868, 4.111, 13.739], [7.356, 0.01, 14.284], [1.27, 2.554, 13.326], [7.801, 4.306, 17.914], [6.06, 0.953, 15.323], [4.524, 6.831, 14.358], [1.724, 7.868, 15.639], [4.039, 5.97, 17.024]]}, "structure_after_r2SCAN": {"cell_angstrom": [10.5, 10.5, 28.0], "elements": "Si O Si O O Si Si O Si O O O O Si O Si O O O O Si O Si O O Si Si Si O O O O Si O O Si O O O Si O O O Si O Si O O O O O O O Si Si O O O O O O O Si Si Si O Si O O Si O O Hf Hf Hf Hf Hf O O O Hf Hf O Hf Hf O O O O O O Hf O O O O O O Hf Hf O Hf O O O O O O Hf O O O Hf O Hf O Hf Hf O O O O O Hf O Hf O O O O O Hf Hf O Hf Hf O O O O O O O O Al O Ga O O O Ga O Ga O Ga O Al Ga O Ga O O O O", "tags": "11110010100100000000010111100001010100101010001010110011000111111111001122212222211122112112121211111212111212122212112122121212122112212111212211111111111111111111", "positions_angstrom": [[6.993, 4.744, 8.857], [4.563, 2.282, 11.549], [1.055, 0.902, 12.644], [1.067, 10.237, 13.782], [0.617, 8.298, 5.524], [5.634, 7.336, 8.204], [5.192, 3.691, 10.997], [6.863, 6.361, 8.654], [10.069, 7.691, 10.651], [8.092, 10.269, 7.6], [0.619, 5.64, 5.659], [5.208, 7.975, 9.6], [3.835, 1.949, 5.033], [0.667, 4.243, 6.49], [4.625, 6.351, 7.378], [8.202, 0.136, 6.006], [4.425, 3.103, 7.275], [7.179, 9.641, 5.194], [0.771, 4.534, 8.088], [8.822, 2.155, 8.234], [4.677, 1.736, 8.113], [5.825, 3.751, 9.47], [8.435, 2.931, 6.867], [2.919, 8.839, 8.94], [6.354, 4.025, 12.07], [3.027, 5.912, 11.252], [3.678, 1.076, 10.862], [1.352, 7.004, 6.12], [7.817, 1.752, 5.883], [5.42, 7.312, 5.032], [9.778, 3.491, 6.167], [0.684, 8.631, 9.969], [3.579, 0.453, 5.676], [8.68, 5.015, 12.639], [2.006, 3.444, 6.057], [3.892, 8.629, 10.232], [9.753, 10.49, 5.525], [1.272, 7.04, 7.753], [3.425, 7.526, 11.371], [5.799, 8.831, 5.598], [4.319, 10.061, 10.883], [2.869, 7.014, 5.571], [2.242, 0.823, 11.518], [7.788, 0.97, 8.648], [6.238, 1.427, 8.437], [0.658, 9.84, 6.021], [7.956, 4.811, 10.178], [2.009, 0.063, 5.467], [0.167, 4.437, 10.912], [0.725, 9.852, 7.63], [8.126, 0.542, 10.121], [9.926, 6.492, 9.528], [3.978, 0.544, 7.254], [3.627, 3.347, 5.879], [10.218, 5.269, 12.26], [8.953, 8.76, 11.109], [5.976, 8.555, 7.191], [4.214, 4.76, 5.28], [7.401, 4.099, 7.39], [2.51, 5.186, 12.577], [10.523, 6.85, 11.973], [3.661, 1.692, 9.374], [7.417, 5.172, 11.677], [0.575, 5.291, 9.532], [8.793, 10.373, 11.416], [4.301, 5.024, 10.854], [1.376, 8.581, 8.522], [6.807, 6.664, 11.935], [4.566, 9.791, 5.116], [4.319, 6.324, 5.776], [10.167, 0.643, 11.81], [2.023, 5.876, 9.98], [7.081, 3.958, 21.288], [9.668, 2.205, 22.386], [4.418, 9.207, 22.379], [0.605, 6.062, 15.398], [9.67, 9.205, 22.384], [8.521, 0.458, 22.812], [5.672, 5.706, 20.803], [2.95, 5.707, 20.998], [1.834, 3.958, 21.29], [5.495, 5.709, 18.661], [4.59, 2.77, 16.915], [0.329, 2.109, 18.589], [9.667, 5.704, 22.385], [5.712, 3.961, 22.762], [7.138, 5.62, 17.294], [1.688, 5.715, 17.311], [0.462, 7.46, 22.752], [6.851, 7.441, 19.115], [9.848, 1.809, 16.906], [1.834, 7.458, 21.282], [8.904, -0.175, 15.255], [8.52, 3.958, 22.814], [9.589, 3.949, 18.597], [0.461, 3.953, 22.76], [4.509, 3.433, 14.215], [1.584, 0.446, 19.171], [2.925, 7.517, 17.336], [2.911, 3.97, 17.526], [4.345, 7.43, 18.844], [7.083, 7.453, 21.284], [9.73, 8.937, 17.102], [2.947, 2.21, 21.002], [6.777, 0.458, 19.088], [6.772, 3.969, 19.207], [3.662, 0.478, 15.476], [0.423, 2.2, 20.804], [5.6, 2.195, 18.638], [8.202, 5.704, 20.992], [9.708, 6.007, 16.873], [5.668, 2.216, 20.803], [7.084, 0.458, 21.284], [2.947, 9.208, 20.991], [0.366, 9.281, 18.746], [5.71, 0.459, 22.751], [0.309, 9.187, 15.28], [5.598, 9.196, 18.587], [8.521, 7.451, 22.812], [1.543, 3.951, 19.126], [8.197, 2.21, 20.997], [3.271, 7.462, 22.809], [4.502, 8.767, 16.747], [4.418, 2.209, 22.388], [1.637, 7.566, 19.023], [1.832, 0.458, 21.284], [9.543, 7.372, 19.092], [3.271, 0.456, 22.81], [7.125, 9.146, 17.21], [0.42, 9.209, 20.798], [5.712, 7.458, 22.755], [8.277, 7.433, 17.58], [8.376, 0.527, 17.24], [3.27, 3.961, 22.819], [4.419, 5.708, 22.388], [0.219, 5.686, 18.721], [5.67, 9.204, 20.796], [7.26, 2.318, 17.327], [1.761, 9.499, 17.088], [4.375, 0.443, 18.356], [0.427, 5.703, 20.805], [4.278, 4.044, 18.987], [0.461, 0.453, 22.758], [8.194, 9.205, 21.002], [4.986, 9.759, 15.396], [9.527, 0.373, 18.911], [2.863, 0.52, 17.259], [2.347, 4.508, 15.262], [0.342, 4.853, 13.719], [6.016, 8.926, 14.156], [4.197, 5.049, 15.006], [9.982, 7.549, 14.666], [4.781, 2.0, 15.249], [1.999, 2.168, 17.299], [5.861, 7.336, 13.264], [7.656, 0.078, 12.513], [1.913, 3.91, 13.624], [7.436, -0.218, 14.214], [1.305, 2.348, 13.306], [7.975, 3.985, 17.761], [6.163, 0.677, 15.285], [4.636, 6.56, 14.22], [1.872, 7.583, 15.516], [4.213, 5.669, 16.876]]}, "run_times": ["melt and quench of 2 cells with the learned potential PET-MAD, 64 runs (164 atoms): 2,758 to 4,999 s each on 4 vCPUs (AMD EPYC, Intel Xeon).", "r²SCAN relaxation, 128 runs (164 atoms): 114 to 558 s each on 16 vCPUs (AMD EPYC, Intel Xeon).", "HSE06 single point, 4 runs (164 atoms): 427 to 525 s each on 16 vCPUs (AMD EPYC)."]}